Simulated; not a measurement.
{"formula": "AcCuPuO6", "space_group": "C2", "property": "electric field gradients and quadrupole couplings", "method": {"name": "r²SCAN+U (U = 3 eV on Cu)", "program": "dft", "known_error": "In our tests on 74 crystals, none a known magnet or with a U, 83 quadrupole couplings lay typically 10% from the measured ones, but small ones can be far off, and in four salts with nearly degenerate d orbitals Fe's Mössbauer splittings were mostly 1.6 to 3 times too large."}, "notes": ["The gradients are for atoms at rest. Vzz is the tensor's principal value of largest size. A coupling is the size of eQVzz/h, for the isotope's tabulated quadrupole moment Q (Stone, IAEA, INDC(NDS)-0833, 2021). A site's number counts its element's sites in the structure's order.", "Spin–orbit coupling is left out, which can move the gradients at and beside Pu. In our tests it moved some heavy elements' by next to nothing, and Bi's in Bi₂Se₃ by over half.", "We haven't compared a gradient at Ac with measurement, so the known error doesn't cover it.", "The gradients are those of the magnetic state, whose order, uneven filling of the orbitals or slight distortion can give a site a gradient or an asymmetry that the structure's symmetry forbids. Where it makes a site's atoms differ, the largest is given. An NQR line leaves out the hyperfine field of that order, which would split it.", "The remaining notes are on the crystal's structure and ground state.", "A partly filled 5f shell has several states in r²SCAN, and a calculation can end in one that is up to 0.1 eV per atom above the lowest, with another gap and another ranking of the magnetic orders.", "r²SCAN puts the filled 5f levels of plutonium too high and the empty ones too low, so the real gap may be much wider than r²SCAN's, as it was by 1.5 to 2 eV in our tests of three dioxides.", "With spin–orbit coupling a gap in r²SCAN+U is usually too narrow, so it needn't be nearer the real one than the gap without.", "r²SCAN+U can choose the wrong magnetic order, or give one to a crystal that really has none."], "caution": "Some of these results are doubtful; see the notes after them.", "structure": {"cell": {"a": 5.642, "b": 8.857, "c": 5.421, "beta": 93.75}, "sites": [["Cu", "2a", 0, 0, 0], ["Ac", "2b", 0, 0.3049, 0.5], ["Pu", "2a", 0, 0.6626, 0], ["O", "4c", 0.1281, 0.8314, 0.2135], ["O", "4c", 0.1461, 0.5182, 0.2315], ["O", "4c", 0.1889, 0.1517, 0.1857]], "relaxed_in": "r²SCAN+U (U = 3 eV on Cu)", "starting_structure": "a calculated one from the Alexandria database"}, "values": {"sites": {"Cu": {"Vzz_1e21_V_per_m2": -15.9, "asymmetry": 0.05, "Vzz_axis": "at 85° to its shortest bond (to O)", "isotope": "63Cu", "quadrupole_coupling_size_MHz": 84.4, "highest_NQR_line_MHz": 42.2}, "Ac": {"Vzz_1e21_V_per_m2": -26.3, "asymmetry": 0.46}, "Pu": {"Vzz_1e21_V_per_m2": null}, "O1": {"Vzz_1e21_V_per_m2": -4.11, "asymmetry": 0.98, "isotope": "17O", "quadrupole_coupling_size_MHz": 2.54, "highest_NQR_line_MHz": 0.675}, "O2": {"Vzz_1e21_V_per_m2": 4.06, "asymmetry": 0.21, "isotope": "17O", "quadrupole_coupling_size_MHz": 2.51, "highest_NQR_line_MHz": 0.747}, "O3": {"Vzz_1e21_V_per_m2": -4.7, "asymmetry": 0.65, "isotope": "17O", "quadrupole_coupling_size_MHz": 2.91, "highest_NQR_line_MHz": 0.816}}}, "ground_state": {"method": "r²SCAN+U", "program": "dft", "energy_above_hull_meV_per_atom": 40, "magnetic_order": "antiferromagnetic"}, "notes_on_the_results": {"notes": ["In 10²¹ V/m², Vzz comes out as −31.6 (asymmetry 0.20) at Pu. That isn't given as a value, since the f shell may be partly filled, and this calculation can't be relied on for which of its orbitals are filled.", "By Löwdin's projections, Cu's d orbitals hold 9.28 electrons, and dxy + dx²−y² − (dxz + dyz)/2 − dz² is −0.62, with z along the axis of Vzz. These counts move charge from anions to cations, so they compare only between sites with like neighbours, and to about 0.03 electron. A positive imbalance makes Vzz more positive, but uneven p orbitals, which aren't counted, often outweigh it.", "Where the asymmetry is near 1, Vzz's sign and axis say little.", "The remaining notes are on the crystal's structure and ground state.", "The ground state's moments on plutonium are the spins alone, without the orbital moments that spin–orbit coupling brings. The real moments on plutonium, and their order, may be quite different, or they may vanish.", "The electrons with a U may settle in several states, and this is the lowest that a search found in this cell."]}, "run_times": {"this_property": ["r²SCAN+U single point with electric field gradients (18 atoms, 180 k-points, spin-polarised): 97 s on 16 vCPUs (Intel Xeon).", "r²SCAN+U single point (18 atoms, 180 k-points, spin-polarised): 82 s on 16 vCPUs (Intel Xeon).", "Together these used 48 vCPU-minutes."]}}